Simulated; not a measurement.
{"formula": "LiSr2Pt4Si3", "space_group": "P-4m2", "property": "orbital make-up of the electronic states", "method": {"name": "r²SCAN, with Löwdin's projections of the states", "program": "our DFT code", "known_error": "In our tests on 61 crystals, our DFT code and VASP agreed within 0.05 eV on a centre and 1 point on a share nine times in ten, but another choice of orbitals often changes a share by 10 to 60% of itself, and typically moves a centre by 0.1 eV, or by 0.3 for an early metal's d and 0.7 for a metal's p."}, "notes": ["Our DFT code projects the states on free atoms' orbitals, made orthogonal by Löwdin's method, and our own script averages over energy, so counts and shares are approximate.", "A shell's centre is the mean energy of the middle 80% of its filled states, over all its element's atoms, and its marks are the means around their 10% and 90% points. Its count includes its share of the bonds, so a formally empty shell has one too.", "Energies are from the Fermi level, and states are counted down to −12 eV, or −17 for Si 3p. A shell may have gaps between its marks, so its centre is a mean and needn't be a level. Weight in a distant band can pull a mark far out, and the centre too.", "Densities of states are of both spins, and are converged to about 5%, except beside narrow peaks and in dips. Those at the Fermi level are averaged over about 0.1 eV, so beside a steep edge they take in its tail.", "The rest of the states lies in shells that aren't named, such as most elements' outer s, or in no orbital, as between the atoms. Most metals' empty p shells aren't projected on, so their neighbours' counts and shares take in part of that weight.", "The empty d shell of Sr is projected on for the shares, and not for the counts.", "The d shell of Sr is wide enough to take in part of the neighbours' states, so its weight at the Fermi level can be too high.", "These states are calculated without spin–orbit coupling, which would split Pt 5d."], "values": {"filled_shells": {"Pt 5d": {"electrons_per_atom": 9.1, "centre_eV": -3.84, "lower_mark_eV": -5.7, "upper_mark_eV": -2.2}, "Si 3p": {"electrons_per_atom": 3.1, "centre_eV": -3.74, "lower_mark_eV": -6.1, "upper_mark_eV": -0.5}}, "states_at_the_fermi_level_per_eV_per_atom": 0.5, "mean_states_per_eV_per_atom_in_ranges_from_the_fermi_level": {"−1.5 to 0 eV": 0.38, "−0.3 to 0 eV": 0.47, "0 to 0.3 eV": 0.52, "0 to 1.5 eV": 0.4}, "shares_at_the_fermi_level_percent": {"Si 3p": 37, "Pt 5d": 29, "Sr 4d": 19, "the rest": 16}, "states_at_the_fermi_level_per_eV_per_atom_of_its_element": {"Sr 4d": 0.46, "Pt 5d": 0.36, "Si 3p": 0.63}}, "structure": {"cell": {"a": 4.274, "c": 10.033}, "sites": [["Li", "1a", 0, 0, 0], ["Sr", "2g", 0, 0.5, 0.2443], ["Pt", "1c", 0.5, 0.5, 0.5], ["Pt", "1d", 0, 0, 0.5], ["Pt", "2g", 0, 0.5, 0.8681], ["Si", "1b", 0.5, 0.5, 0], ["Si", "2g", 0, 0.5, 0.625]], "relaxed_in": "r²SCAN", "starting_structure": "a calculated one from the Alexandria database"}, "ground_state": {"method": "r²SCAN", "program": "our DFT code", "energy_above_hull_meV_per_atom": 20, "magnetic_order": "none"}, "notes_on_the_results": {"notes": ["Within 1.5 eV of the Fermi level the density of states, per eV and atom and averaged over about 0.1 eV, is highest (0.55) at −0.45 eV. Within 1.5 eV of the Fermi level it is lowest (0.20) at −1.45 eV."]}, "run_times": {"this_property": ["Our DFT code, r²SCAN single point with density of states, 2 runs (10 atoms, 256 k-points, 1,575-point k-mesh for the density of states): 31 to 34 s each on 16 vCPUs (Intel Xeon).", "Of these, the runs added for the analysis of the shells (methods run: r²SCAN) used 9.1 vCPU-minutes.", "Of these, the runs added for the analysis of the Fermi level (methods run: r²SCAN) used 8.3 vCPU-minutes.", "A calculation may also rest on runs that weren't added for it."]}}